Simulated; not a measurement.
{"formula": "SrCaTeSe", "space_group": "R3m", "property": "Bader charges", "method": {"name": "r²SCAN+rVV10, with Bader's analysis of the density", "program": "our DFT code", "known_error": "In our tests on over 100 crystals, our DFT code's and VASP's mean charges of an element differed by 0.01 e in the median, and by about 0.3 e at most, in perchlorates, where our DFT code's match a calculation with all the electrons."}, "notes": ["A Bader charge is not an oxidation state: in a salt it's usually smaller, and in an alloy it also counts how the atoms share the space.", "Our own script averages the atoms' charges, and gives any maximum of the density on a bond between two like atoms of a non-metal or metalloid to those atoms.", "The values leave out spin–orbit coupling.", "The remaining notes are on the crystal's structure and ground state.", "The gap in r²SCAN+rVV10 is typically 20 to 30% too narrow, by our tests.", "With spin–orbit coupling a gap in r²SCAN+rVV10 is usually too narrow, so it needn't be nearer the real one than the gap without."], "values": {"mean_charges_e": {"Sr": 1.48, "Ca": 1.5, "Te": -1.46, "Se": -1.52}, "mean_basin_volumes_Å3": {"Sr": 19.7, "Ca": 14.6, "Te": 48.7, "Se": 41.5}}, "structure": {"cell": {"a": 4.442, "c": 21.86}, "sites": [["Sr", "3a", 0, 0, 0], ["Ca", "3a", 0, 0, 0.4895], ["Te", "3a", 0, 0, 0.2401], ["Se", "3a", 0, 0, 0.7486]], "relaxed_in": "r²SCAN+rVV10", "starting_structure": "a calculated one from the Alexandria database"}, "ground_state": {"method": "r²SCAN+rVV10", "program": "our DFT code", "energy_above_hull_meV_per_atom": 42, "magnetic_order": "none"}, "run_times": {"this_property": ["Our DFT code, r²SCAN+rVV10 single point with Bader charges (4 atoms, 338 k-points): 12 s on 4 vCPUs (AMD EPYC)."]}}